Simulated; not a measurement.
{"formula": "SrY2S4", "space_group": "Cmcm", "property": "band gap", "method": {"name": "HSE06, without phonons or spin–orbit coupling, but for the values that name the coupling", "program": "dft", "known_error": "In our tests on 150 semiconductors to which it gave 1 to 4 eV, HSE06 missed the measured gap by 0.3 eV on average, and was up to about 1 eV too narrow in ionic ones."}, "notes": ["HSE06's band edges were sought on its k-mesh, at points where the ground state's bands lie at or near their edges, and where its own levels pointed to a narrower gap. So a place that symmetry doesn't fix is usually taken from those bands, and is only rough.", "Coordinates of k are in the reciprocal axes of the conventional cell."], "caution": "The crystal's structure or ground state is in some doubt; see the notes after the results.", "values": {"band_gap_eV": 2.24, "gap_type": "indirect", "valence_top_at": "Γ", "conduction_bottom_at": "zone-boundary point k = (0, 1, 0)", "least_direct_gap_eV": 2.57, "least_direct_gap_at": "near k = (0, 0.8, 0)", "band_gap_with_spin_orbit_eV": 2.23}, "measured": ["Measured on SrY2S4 (orthorhombic, Pnma): band gap 3.1 eV."], "structure": {"cell": {"a": 3.956, "b": 12.995, "c": 13.351}, "sites": [["Sr", "4c", 0, 0.1124, 0.25], ["Y", "8f", 0, 0.3657, 0.0692], ["S", "4a", 0, 0, 0], ["S", "4c", 0, 0.4491, 0.25], ["S", "8f", 0, 0.2701, 0.615]], "relaxed_in": "r²SCAN+rVV10", "starting_structure": "a calculated one from the Alexandria database"}, "ground_state": {"method": "r²SCAN+rVV10", "program": "dft", "energy_above_hull_meV_per_atom": 15, "band_gap_eV": 1.68, "magnetic_order": "none"}, "notes_on_the_results": {"notes": ["The gap with spin–orbit coupling is HSE06's, less the 0.01 eV that the coupling takes from the gap in r²SCAN on this structure.", "The remaining notes are on the crystal's structure and ground state.", "The crystal lies 15 meV per atom above another structure of this formula, one from the Materials Project in space group Pnma."]}, "run_times": {"this_property": ["HSE06 single point with band energies (14 atoms, 24 k-points, bands at 3 k-points): 15 s on 16 vCPUs (AMD EPYC).", "r²SCAN single point, 2 runs (14 atoms): 8 s (24 k-points) and 19 s (180 k-points) on 4 vCPUs (AMD EPYC).", "r²SCAN single point with band energies (14 atoms, 24 k-points, bands at 82 k-points): 12 s on 16 vCPUs (AMD EPYC).", "r²SCAN single point with band energies, 2 runs (14 atoms, 24 k-points): 11 s (bands at 10 k-points) and 14 s (bands at 21 k-points) on 4 vCPUs (AMD EPYC).", "r²SCAN+SOC single point with band energies (14 atoms, 24 k-points, with a search for the band edges over many further k-points): 12 s on 16 vCPUs (AMD EPYC).", "Together these used 14 vCPU-minutes.", "Of these, the runs added for a study of the band edges with spin–orbit coupling (methods run: r²SCAN, r²SCAN+SOC) used 9.9 vCPU-minutes.", "A calculation may also rest on runs that weren't added for it."]}}